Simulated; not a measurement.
{"formula": "Na3Ce2ScS6", "space_group": "C2/m", "property": "band gap", "method": {"name": "HSE06, without phonons or spin–orbit coupling", "program": "dft", "known_error": "We have no test on such magnets, and in our tests on 44 magnetic insulators of 3d metals HSE06 missed the measured gap by 0.7 eV on average."}, "notes": ["The least direct gap is taken within one spin.", "Coordinates of k are in the reciprocal axes of the conventional cell.", "The remaining notes are on the crystal's structure and ground state.", "r²SCAN leaves the 4f electron of trivalent Ce at the Fermi level, which can make an insulator a metal. A partly filled 4f shell has several states in r²SCAN, and a calculation can end in one that is up to 0.1 eV per atom above the lowest.", "r²SCAN can choose the wrong magnetic order, or give one to a crystal that really has none."], "caution": "The crystal's structure or ground state is in some doubt; see the notes after the results.", "values": {"band_gap_eV": 2.75, "gap_type": "indirect, but nearly direct", "valence_top_at": "Γ", "conduction_bottom_at": "zone-boundary point k = (0, 1, 0)", "least_direct_gap_eV": 2.78, "least_direct_gap_at": "zone-boundary point k = (0, 1, 0)"}, "structure": {"cell": {"a": 6.995, "b": 12.124, "c": 7.01, "beta": 109.51}, "sites": [["Na", "2a", 0, 0, 0], ["Na", "4g", 0, 0.3345, 0], ["Ce", "4h", 0, 0.1667, 0.5], ["Sc", "2d", 0, 0.5, 0.5], ["S", "4i", 0.2643, 0, 0.7256], ["S", "8j", 0.2324, 0.3441, 0.7294]], "relaxed_in": "r²SCAN", "starting_structure": "a calculated one from the Alexandria database"}, "ground_state": {"method": "r²SCAN", "program": "dft", "energy_above_hull_meV_per_atom": 23, "band_gap_eV": 0.58, "magnetic_order": "ferromagnetic", "kind_of_order_is_decided_in_this_method": false}, "notes_on_the_results": {"notes": ["Both edges belong to the majority spin.", "The remaining notes are on the crystal's structure and ground state.", "The magnetic order is undecided, since the lowest states are too close to rank with confidence.", "The magnetic order is in doubt, since the runs that ranked the orders may have filled the orbitals differently."]}, "run_times": {"this_property": ["HSE06 single point with band energies (12 atoms, 3×3×3 k-mesh, bands at 5 k-points, spin-polarised): 2.2 min on 16 vCPUs (Intel Xeon)."]}}